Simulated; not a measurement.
{"material": "amorphous Ti₇₀Zr₃₀ oxide", "family": "amorphous high-κ oxides", "design": {"base": "Ti", "second": "Zr", "second_percent": 30, "third": null, "third_percent": 0, "fourth": null, "fourth_percent": 0, "nitrogen": 0}, "nominal_atomic_percent": {"O": 66.67, "Ti": 23.33, "Zr": 10.0}, "method": "One cell of this glass, which learned potentials quenched from the melt and DFT then relaxed. One cell's values scatter about the glass's. Springs kept the hot anions from pairing. So fast a quench leaves more disorder than a real glass has, and the composition may really crystallise or unmix. VASP then calculated the cells in r²SCAN+rVV10 at one k-point, without spin. A cell counts as relaxed if no force is over 0.15 eV/Å. A learned potential proposes how the ions follow a strain or a field, and directions in which it slides are pinned. That can leave one cell's modulus a fifth too high. The moduli are Voigt's averages, an upper bound. Neighbours are counted within 1.32 times the cation's usual distance to its three nearest anions, and their means are over the cations. The mean bond length averages each kind of bond's median. The formation energy is from the elements' crystals and molecules, whose runs had their own cutoff and k-meshes, with no correction. The electrons' responses are plain r²SCAN's. The spectrum is of independent electrons on a finer mesh, with the empty bands raised by HSE06's shift. Tauc's line is fitted where α is 30,000 to 200,000 per cm, and no gap is given where it ends well below the cells' lowest transitions. The index is at 633 nm, from ε∞ in a finite field, with that spectrum's dispersion.", "check_against_measurements": {"summary": "Against measurements on dense films and bulk glasses of oxides and oxynitrides, this method's mean error, and its root-mean-square error in a change, were: density 1% low and 5% (45 cases); Young's modulus 18% low and 21% (29 cases); index 1% high and 3% (34 cases); dielectric constant κ 3% low and 37% (76 cases); Tauc gap 13% low and 23% (31 cases, and 1 with no value). Over amorphous materials of all sorts, they were 1% high and 2% for 50 bond lengths, and 1% high and 13% for 53 coordination numbers. No formation energy or thermal conductivity was compared.", "properties": {"density": {"bar": "met", "least_change_taken_as_resolved": "12%"}, "Young's modulus": {"bar": "missed, with an error in a change of 21% (23% among films), against a bar of 11% and 64% for predicting no change", "least_change_taken_as_resolved": "26%"}, "refractive index": {"bar": "missed, with an error in a change of 4.1% among films, against a bar of 3.5% and 19% for predicting no change", "least_change_taken_as_resolved": "7%"}, "dielectric constant κ": {"bar": "missed, with an error in a change of 37% (45% among films), against a bar of 15% and 90% for predicting no change", "least_change_taken_as_resolved": "57%"}, "Tauc gap": {"bar": "missed, with an error in a change of 23%, against a bar of 9% and 39% for predicting no change", "least_change_taken_as_resolved": "26%"}, "mean bond length": {"bar": "missed, with an error in a change of 2.7% among films, against a bar of 2% and 22% for predicting no change", "least_change_taken_as_resolved": "4%"}, "mean coordination number": {"bar": "missed, with an error in a change of 13% (15% among films), against a bar of 10% and 69% for predicting no change", "least_change_taken_as_resolved": "17%"}}}, "known_limit": "In the comparison with measurements, five of nine films with much La or Zr had a calculated κ of 1.6 to 1.8 times the measured one, though two of LaLuO₃ had a third too little. So a rise in κ that comes from adding either may not be real.", "atoms_in_the_cell": {"O": 68, "Ti": 24, "Zr": 10}, "density_g_per_cm3": 4.621, "youngs_modulus_gpa": 142.572, "mean_coordination": 6.147, "mean_bond_length_angstrom": 2.013, "formation_energy_ev_per_atom": -3.405, "static_dielectric_constant": 30.709, "refractive_index": 2.406, "tauc_gap_ev": 4.042, "bulk_modulus_gpa": 128.162, "shear_modulus_gpa": 54.227, "electronic_dielectric_constant": 5.469, "hse06_gap_between_levels_at_gamma_ev": 4.06, "failures": [], "structure_from_the_learned_potential": {"cubic_cell_side_angstrom": 10.429, "positions_angstrom": {"O": [[1.561, 6.45, 5.805], [10.19, 7.991, 4.57], [3.774, 0.453, 1.505], [7.7, 3.025, 4.164], [3.316, 8.255, 7.277], [6.224, 5.132, 2.972], [5.68, 2.785, 5.924], [6.282, 9.58, 2.605], [10.049, 3.632, 4.597], [9.312, 10.275, 0.42], [6.086, 8.672, 7.729], [9.039, 10.072, 2.969], [4.437, 4.461, 4.897], [0.454, 2.232, 6.909], [6.856, 9.936, 0.216], [1.112, 9.974, 3.122], [2.338, 1.231, 5.056], [5.353, 7.228, 3.954], [9.96, 7.98, 0.671], [1.795, 4.066, 3.81], [1.762, 7.665, 9.641], [7.718, 4.726, 10.071], [6.314, 5.938, 7.935], [9.997, 5.634, 9.757], [6.969, 0.58, 4.836], [9.553, 2.052, 1.896], [9.841, 1.245, 4.864], [3.589, 9.197, 3.656], [3.903, 0.955, 7.713], [2.882, 2.912, 0.053], [4.065, 3.784, 2.459], [8.291, 2.775, 6.848], [7.386, 0.435, 7.651], [3.082, 6.339, 3.641], [0.527, 6.417, 2.82], [2.065, 3.825, 6.32], [0.243, 3.093, 9.313], [9.739, 0.56, 8.521], [0.637, 4.283, 1.435], [2.142, 8.007, 1.638], [9.24, 9.767, 6.261], [4.824, 3.737, 8.204], [4.516, 1.425, 3.786], [6.904, 5.137, 5.593], [1.306, 0.208, 0.268], [1.746, 1.837, 2.393], [6.64, 1.816, 2.276], [1.835, 10.18, 8.258], [7.362, 7.152, 0.146], [3.996, 9.367, 9.939], [5.17, 1.435, 10.106], [9.839, 4.96, 6.991], [0.417, 7.642, 7.632], [1.545, 9.363, 5.524], [7.764, 7.111, 2.607], [4.067, 6.685, 9.307], [4.692, 9.934, 5.771], [4.04, 5.967, 6.708], [2.85, 5.522, 0.997], [5.421, 5.014, 0.664], [8.7, 4.727, 1.976], [9.039, 5.785, 4.582], [8.619, 8.636, 8.788], [2.082, 5.141, 8.556], [7.093, 8.309, 5.169], [7.991, 2.122, 10.012], [4.828, 7.348, 1.467], [8.456, 7.079, 6.898]], "Ti": [[4.997, 7.239, 7.819], [5.621, 0.633, 1.192], [7.988, 1.239, 3.525], [3.497, 7.899, 0.33], [0.734, 3.964, 7.856], [0.167, 0.584, 1.738], [8.463, 4.058, 5.57], [5.361, 4.588, 6.71], [3.056, 0.556, 3.257], [8.038, 0.487, 9.508], [5.522, 9.101, 4.183], [7.787, 8.834, 7.027], [2.375, 3.475, 1.821], [10.163, 4.81, 3.16], [10.324, 9.85, 4.674], [2.831, 10.013, 6.721], [9.277, 1.223, 6.856], [1.173, 2.574, 5.172], [7.089, 6.628, 4.267], [2.758, 5.094, 5.09], [4.483, 5.857, 2.421], [10.086, 6.763, 5.989], [7.127, 5.607, 1.22], [2.095, 6.932, 7.85]], "Zr": [[1.853, 7.949, 3.66], [5.604, 3.122, 3.802], [3.963, 4.555, 9.794], [0.864, 6.407, 0.761], [5.657, 0.988, 6.688], [3.181, 0.79, 9.766], [8.086, 8.753, 1.406], [8.315, 6.407, 8.934], [0.227, 9.271, 9.403], [9.309, 3.537, 0.285]]}}, "structure_relaxed_by_dft": {"cubic_cell_side_angstrom": 10.42, "positions_angstrom": {"O": [[1.564, 6.465, 5.787], [10.159, 7.983, 4.58], [3.764, 0.455, 1.491], [7.703, 3.026, 4.148], [3.307, 8.255, 7.29], [6.229, 5.137, 2.977], [5.689, 2.789, 5.908], [6.283, 9.567, 2.607], [10.048, 3.637, 4.594], [9.292, 10.279, 0.425], [6.067, 8.677, 7.71], [9.038, 10.068, 2.981], [4.444, 4.47, 4.898], [0.469, 2.232, 6.889], [6.841, 9.919, 0.208], [1.111, 9.952, 3.111], [2.348, 1.211, 5.067], [5.342, 7.22, 3.975], [9.967, 7.988, 0.672], [1.812, 4.058, 3.814], [1.772, 7.652, 9.637], [7.703, 4.715, 10.047], [6.304, 5.937, 7.928], [9.989, 5.632, 9.765], [6.959, 0.597, 4.832], [9.549, 2.055, 1.897], [9.858, 1.249, 4.861], [3.584, 9.179, 3.637], [3.886, 0.968, 7.704], [2.882, 2.898, 0.072], [4.071, 3.796, 2.469], [8.284, 2.774, 6.853], [7.375, 0.435, 7.638], [3.075, 6.33, 3.637], [0.528, 6.411, 2.826], [2.061, 3.822, 6.302], [0.244, 3.082, 9.307], [9.729, 0.56, 8.517], [0.637, 4.269, 1.441], [2.154, 7.991, 1.638], [9.221, 9.779, 6.252], [4.793, 3.723, 8.182], [4.519, 1.414, 3.771], [6.901, 5.129, 5.591], [1.304, 0.202, 0.272], [1.736, 1.836, 2.424], [6.643, 1.812, 2.266], [1.827, 10.173, 8.249], [7.377, 7.145, 0.137], [3.999, 9.367, 9.928], [5.176, 1.439, 10.085], [9.834, 4.959, 6.999], [0.407, 7.629, 7.636], [1.539, 9.339, 5.513], [7.754, 7.113, 2.609], [4.063, 6.678, 9.309], [4.671, 9.928, 5.766], [4.02, 5.969, 6.711], [2.852, 5.497, 1.013], [5.417, 4.992, 0.658], [8.683, 4.73, 1.972], [9.028, 5.771, 4.585], [8.607, 8.631, 8.773], [2.082, 5.133, 8.553], [7.087, 8.304, 5.165], [7.982, 2.12, 10.018], [4.843, 7.328, 1.459], [8.444, 7.076, 6.88]], "Ti": [[4.991, 7.239, 7.819], [5.611, 0.633, 1.178], [7.981, 1.236, 3.514], [3.503, 7.905, 0.339], [0.741, 3.942, 7.84], [0.176, 0.588, 1.738], [8.452, 4.047, 5.56], [5.354, 4.582, 6.703], [3.056, 0.545, 3.249], [8.019, 0.488, 9.496], [5.503, 9.086, 4.175], [7.773, 8.832, 7.022], [2.372, 3.481, 1.835], [10.142, 4.809, 3.158], [10.299, 9.835, 4.66], [2.823, 10.018, 6.7], [9.282, 1.229, 6.857], [1.178, 2.562, 5.13], [7.105, 6.623, 4.266], [2.766, 5.1, 5.098], [4.479, 5.852, 2.438], [10.085, 6.767, 6.009], [7.107, 5.606, 1.204], [2.108, 6.924, 7.847]], "Zr": [[1.84, 7.938, 3.667], [5.609, 3.12, 3.793], [3.953, 4.544, 9.782], [0.873, 6.403, 0.759], [5.645, 0.994, 6.686], [3.169, 0.797, 9.748], [8.083, 8.743, 1.392], [8.317, 6.384, 8.908], [0.223, 9.26, 9.394], [9.298, 3.54, 0.286]]}}, "run_times": ["melt and quench on the learned potential PET-MAD-S 1.6 (with VASP's single points, to correct its pressure), 5 runs (99 to 102 atoms): 5,714 to 7,668 s each on 4 vCPUs (AMD EPYC).", "r²SCAN+rVV10 relaxation in VASP, 6 runs (99 to 102 atoms): 330 to 1,988 s each on 16 vCPUs (AMD EPYC, Intel Xeon).", "r²SCAN response to a field in VASP, 4 runs (99 to 102 atoms): 1,062 to 1,463 s each on 16 vCPUs (AMD EPYC, Intel Xeon).", "r²SCAN+rVV10 force constants in VASP, 4 runs (99 to 102 atoms): 502 to 1,420 s each on 16 vCPUs (AMD EPYC).", "r²SCAN+rVV10 elastic constants in VASP, 6 runs (99 to 102 atoms): 657 to 2,928 s each on 16 vCPUs (AMD EPYC, Intel Xeon).", "HSE06 levels in VASP, 4 runs (99 to 102 atoms): 178 to 358 s each on 16 vCPUs (AMD EPYC, Intel Xeon).", "r²SCAN optical spectrum in VASP, 4 runs (99 to 102 atoms): 709 to 1,083 s each on 16 vCPUs (AMD EPYC, Intel Xeon).", "melt and quench on the learned potential PET-MAD-S 1.6 (99 atoms): 8,247 s on 4 vCPUs (AMD EPYC)."]}